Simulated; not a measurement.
{"series": "CF3CO* → CF2CO* + F*, on the clean faces of conductors", "what_changes": "the face", "about": "These values are gathered from the members' own records, and the series may have further members that aren't given here. A pair of members is compared in the methods that have both. The methods disagree on it if two put it in opposite orders, each by more than any stated margin, and it's otherwise too close to tell if one is within that margin. Signs are counted likewise. A percentage is null where the mean size is within the margin. Agreement between methods doesn't show that they're right.", "quantities": [{"quantity": "the reaction's energy, in eV", "methods_and_checks": ["Plane-wave PAW DFT. rev-vdW-DF2 made the structures and vibrations, from starts that learned potentials proposed, and r²SCAN+rVV10, optB88-vdW and RPBE are single points on those structures. optB88-vdW is close kin to rev-vdW-DF2, so their agreement shows little, and RPBE has no dispersion, so it binds large fragments too weakly. A star marks what is adsorbed. Each fragment is alone in its cell on a clean face, where a film that grows is crowded and rough. Energies are electronic, with no zero-point energy unless they say so. Against 9 binding energies of H, O and small molecules on Ru, Rh and Ir, derived from measurements, the mean absolute error was 0.33 eV (29% of the mean size) in rev-vdW-DF2, 0.49 (43%) in r²SCAN+rVV10, 0.33 (29%) in optB88-vdW and 0.29 (25%) in RPBE. In rev-vdW-DF2, all of them were too strong. RPBE's error is mostly that of NH₃ and two alkanes, which it binds too weakly or not at all. In rev-vdW-DF2, 7 differences between them of over 0.2 eV (0.61 on average) were 25% off, and 100% had the right sign. So rev-vdW-DF2 missed our pass mark (0.2 eV and 25%, with differences under 50% off and 85% right in sign). Trends between faces are barely tested. No measured case had a halogen, a precursor or a large ligand, or was on Mo or a compound."], "members": [{"member": "Ir(211)", "rev-vdW-DF2": -0.2, "r²SCAN+rVV10": -0.41, "optB88-vdW": -0.12, "RPBE": 0.47}, {"member": "Rh(100)", "rev-vdW-DF2": -0.02, "r²SCAN+rVV10": -0.13, "optB88-vdW": -0.05, "RPBE": 0.16}, {"member": "Rh(211)", "rev-vdW-DF2": -0.71, "r²SCAN+rVV10": -0.89, "optB88-vdW": -0.69, "RPBE": -0.32}, {"member": "Ru(0001)", "rev-vdW-DF2": -0.47, "r²SCAN+rVV10": -0.59, "optB88-vdW": -0.47, "RPBE": -0.25}], "agreement": {"margin": 0.05, "all methods but RPBE": {"on_each_member's_sign": {"agree": 3, "disagree": 0, "too_close_to_tell": 1}, "on_each_pair's_order": {"agree": 6, "disagree": 0}}, "all methods": {"on_each_member's_sign": {"agree": 2, "disagree": 2}, "on_each_pair's_order": {"agree": 5, "disagree": 1}}, "r²SCAN+rVV10 against rev-vdW-DF2": {"on_each_member's_sign": {"agree": 3, "disagree": 0, "too_close_to_tell": 1}, "on_each_pair's_order": {"agree": 6, "disagree": 0}, "mean_difference": -0.155, "mean_absolute_difference_as_percent_of_the_mean_size": 44.3, "mean_absolute_difference_in_changes_between_members_as_percent_of_their_mean_size": 15.4}, "optB88-vdW against rev-vdW-DF2": {"on_each_member's_sign": {"agree": 3, "disagree": 0, "too_close_to_tell": 1}, "on_each_pair's_order": {"agree": 6, "disagree": 0}, "mean_difference": 0.0175, "mean_absolute_difference_as_percent_of_the_mean_size": 9.3, "mean_absolute_difference_in_changes_between_members_as_percent_of_their_mean_size": 15.0}, "RPBE against rev-vdW-DF2": {"on_each_member's_sign": {"agree": 2, "disagree": 1, "too_close_to_tell": 1}, "on_each_pair's_order": {"agree": 5, "disagree": 1}, "mean_difference": 0.365, "mean_absolute_difference_as_percent_of_the_mean_size": 104.3, "mean_absolute_difference_in_changes_between_members_as_percent_of_their_mean_size": 70.1}}}, {"quantity": "the barrier, as the rise from the reactants to the highest of them, the top and the products, in eV", "methods_and_checks": ["Plane-wave PAW DFT. rev-vdW-DF2 made the structures and vibrations, from starts that learned potentials proposed, and r²SCAN+rVV10, optB88-vdW and RPBE are single points on those structures. optB88-vdW is close kin to rev-vdW-DF2, so their agreement shows little, and RPBE has no dispersion, so it binds large fragments too weakly. A star marks what is adsorbed. Each fragment is alone in its cell on a clean face, where a film that grows is crowded and rough. Energies are electronic, with no zero-point energy unless they say so. Against 15 barriers of small molecules on Ru, Rh, Ir and NiAl, derived from measurements (three are those of functionals that match molecular beams, one of them RPBE), the mean absolute error was 0.41 eV (46% of the mean size) in rev-vdW-DF2, 0.50 (55%) in r²SCAN+rVV10, 0.35 (39%) in optB88-vdW and 0.16 (18%) in RPBE. On average rev-vdW-DF2 put the 7 from the gas 0.56 eV (77%) too low, the 5 splittings on the surface 0.29 eV (31%) too low and the 3 recombinations 0.28 eV (22%) too high. In rev-vdW-DF2, 29 differences between them of over 0.2 eV (0.87 on average) were 58% off, and 86% had the right sign. So rev-vdW-DF2 missed our pass mark (0.2 eV and 25%, with differences under 50% off and 85% right in sign). RPBE met it. Trends between faces are barely tested. No measured case had a halogen, a precursor or a large ligand, or was on Mo or a silicide."], "members": [{"member": "Ir(211)", "rev-vdW-DF2": 1.14, "r²SCAN+rVV10": 1.23, "optB88-vdW": 1.12, "RPBE": 1.28}, {"member": "Rh(100)", "rev-vdW-DF2": 1.12, "r²SCAN+rVV10": 1.15, "optB88-vdW": 1.08, "RPBE": 1.28}, {"member": "Rh(211)", "rev-vdW-DF2": 0.9, "r²SCAN+rVV10": 0.86, "optB88-vdW": 0.88, "RPBE": 1.29}, {"member": "Ru(0001)", "rev-vdW-DF2": 0.74, "r²SCAN+rVV10": 0.79, "optB88-vdW": 0.72, "RPBE": 0.87}], "agreement": {"margin": 0.05, "all methods but RPBE": {"on_each_member's_sign": {"agree": 4, "disagree": 0}, "on_each_pair's_order": {"agree": 5, "disagree": 0, "too_close_to_tell": 1}}, "all methods": {"on_each_member's_sign": {"agree": 4, "disagree": 0}, "on_each_pair's_order": {"agree": 3, "disagree": 0, "too_close_to_tell": 3}}, "r²SCAN+rVV10 against rev-vdW-DF2": {"on_each_member's_sign": {"agree": 4, "disagree": 0}, "on_each_pair's_order": {"agree": 5, "disagree": 0, "too_close_to_tell": 1}, "mean_difference": 0.0325, "mean_absolute_difference_as_percent_of_the_mean_size": 5.4, "mean_absolute_difference_in_changes_between_members_as_percent_of_their_mean_size": 28.9}, "optB88-vdW against rev-vdW-DF2": {"on_each_member's_sign": {"agree": 4, "disagree": 0}, "on_each_pair's_order": {"agree": 5, "disagree": 0, "too_close_to_tell": 1}, "mean_difference": -0.025, "mean_absolute_difference_as_percent_of_the_mean_size": 2.6, "mean_absolute_difference_in_changes_between_members_as_percent_of_their_mean_size": 4.2}, "RPBE against rev-vdW-DF2": {"on_each_member's_sign": {"agree": 4, "disagree": 0}, "on_each_pair's_order": {"agree": 3, "disagree": 0, "too_close_to_tell": 3}, "mean_difference": 0.205, "mean_absolute_difference_as_percent_of_the_mean_size": 21.0, "mean_absolute_difference_in_changes_between_members_as_percent_of_their_mean_size": 56.3}}}]}